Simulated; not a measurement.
{"formula": "SrPdIn2", "space_group": "Cmcm", "property": "Raman spectrum", "method": {"name": "harmonic modes at Γ, from force constants by perturbation theory in r²SCAN", "program": "The DFT code, with our own scripts for the modes and their symmetries", "known_error": "In our tests on 8 metals, half of 23 measured Raman lines were met within 2.1%, but three were 13 to 15% off."}, "notes": ["The lines' areas aren't calculated.", "The k-points can move a metal's low modes far: in our tests a denser mesh raised one by half in one metal, and made a large imaginary one real in another."], "caution": "Some of these results are doubtful; see the notes after them.", "structure": {"cell": {"a": 4.53, "b": 11.004, "c": 7.934}, "sites": [["Sr", "4c", 0, 0.0592, 0.25], ["Pd", "4c", 0, 0.78, 0.25], ["In", "8f", 0, 0.3461, 0.0548]], "relaxed_in": "r²SCAN", "starting_structure": "a calculated one from the Materials Project"}, "values": {"lines_allowed_by_symmetry": 12, "strongest_line_cm-1": null, "strongest_line_percent_of_area": null, "strongest_line_efficiency_1e-9_per_cm_per_sr": null, "total_efficiency_1e-9_per_cm_per_sr": null, "lines": [{"frequency_cm-1": 72, "symmetry": "Ag", "kinetic_energy_and_motion": "Sr 35%, Pd 34%, In 31%"}, {"frequency_cm-1": 76, "symmetry": "B1g", "kinetic_energy_and_motion": "Pd 60%, In 40%"}, {"frequency_cm-1": 83, "symmetry": "B3g", "kinetic_energy_and_motion": "In 64%, Pd 20%, Sr 17%"}, {"frequency_cm-1": 86, "symmetry": "B3g", "kinetic_energy_and_motion": "In 77%"}, {"frequency_cm-1": 92, "symmetry": "B1g", "kinetic_energy_and_motion": "Sr 95%"}, {"frequency_cm-1": 99, "symmetry": "Ag", "kinetic_energy_and_motion": "In 49%, Pd 49%"}, {"frequency_cm-1": 114, "symmetry": "B2g", "kinetic_energy_and_motion": "In 100%"}, {"frequency_cm-1": 122, "symmetry": "B3g", "kinetic_energy_and_motion": "Sr 73%, In 27%"}, {"frequency_cm-1": 129, "symmetry": "Ag", "kinetic_energy_and_motion": "In 71%, Sr 29%"}, {"frequency_cm-1": 141, "symmetry": "B3g", "kinetic_energy_and_motion": "Pd 67%, In 32%"}, {"frequency_cm-1": 144, "symmetry": "B1g", "kinetic_energy_and_motion": "In 56%, Pd 39%"}, {"frequency_cm-1": 153, "symmetry": "Ag", "kinetic_energy_and_motion": "In 49%, Sr 34%, Pd 18%"}], "optical_modes_by_where_symmetry_allows_them": {"Raman": "4Ag + 3B1g + B2g + 4B3g", "infrared": "3B1u + 3B2u + 2B3u", "neither Raman nor infrared": "Au"}}, "ground_state": {"method": "r²SCAN", "program": "dft", "energy_above_hull_meV_per_atom": 0, "magnetic_order": "none"}, "notes_on_the_results": {"notes": ["In r²SCAN the crystal has no gap, so any laser would be in resonance.", "A separate calculation of its harmonic spectrum, by frozen waves, found no imaginary mode at its own wavevectors."]}, "run_times": {"this_property": ["r²SCAN DFPT Γ-point phonons with their ground state (8 atoms, 480 k-points): 8.7 min on 16 vCPUs (AMD EPYC)."]}}